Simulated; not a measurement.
{"material": "TaPt₂ on GaN(000-1)", "family": "contacts to nitride semiconductors", "design": {"semiconductor": "GaN", "face": "(000-1)", "contact": "TaPt2"}, "name": "TaPt₂ on GaN(000-1)", "semiconductor": "GaN", "semiconductor_face": "(000-1)", "contact": "TaPt2", "contact_structure": "relaxed from COD 1523693", "contact_space_group": "Cmcm", "spin": "none, so any magnetic order is left out", "terminating_element": null, "segregated_element": null, "method": "Periodic cells of alternating semiconductor and contact, each with two interfaces and its own orientation of the contact, which takes the strain. The learned potential PET-MAD chose each cell's endings and arrangement. Our DFT code then relaxed all but the semiconductor's middle in r²SCAN (PAW, 480 eV). A barrier joins r²SCAN's Fermi level to the bulk's HSE06 band edges through the electrostatic potential in that middle, with spin–orbit coupling in the valence edge. It is the named face's, and the interface energy is the mean of that face's and the opposite one's. The interface energy is against the bulk semiconductor and the strained contact, whose strain energy is the learned potential's, at the chemical potentials given, which are in the middle of any range that is left free, and against the pure element for any added atoms. That with no reservoir has each cell at the potentials that favour it least, of those that the two crystals allow. A relaxation has settled once its forces are under 0.12 eV/Å and the next step promises under 0.03 eV, or once they are under 0.35 eV/Å and two steps have gained under 0.03 eV.", "check_against_measurements": {"summary": "This method failed its comparison with measurements on such contacts. Against published electron barriers of 13 contacts on GaN and AlN, it was 1.16 eV off (root mean square), though studies of n-type and p-type layers differ by more than that among themselves. Within one study, the difference between two contacts was 1.00 eV off, which is worse than the 0.42 eV of predicting none. AlGaN₂, BN, most compounds and interface energies are unchecked. That comparison came before the search was made to favour stoichiometric faces, and a rerun of most of its cases was still worse than predicting none. The calculated gaps of GaN and AlN are 3.15 and 5.61 eV, against a measured 3.43 (Liu et al., MRS Proceedings) and 6.02 (Physical Review B 82, 075208, 2010). So these values are this method's, and aren't known to be a real contact's.", "properties": {}}, "notes": ["with one cell, the barrier is that of the arrangement found, and another search could give a different one", "on this polar face the barrier is rough, as the potential's slope in the semiconductor's middle is followed in a straight line to the face", "every interface is clean and at 0 K; the search lets the outer 3 to 4 Å of each crystal mix, which for a reactive metal can take up most or all of the contact, as that may be only 11 Å thick", "the search is short and can miss the lowest arrangement, and the barriers have no image lowering or band bending", "the k-mesh is shifted to leave out the zone's centre, so states at a band's very edge aren't sampled; a negative barrier means that the Fermi level lies in the band, and its size is rough", "VASP supplied the band edges' small steps from the k-mesh to the true extrema, and the spin–orbit shift", "in choosing the cells, any more or less N than a stoichiometric face has was priced at whichever end of the semiconductor's range of chemical potentials favours it least", "the search could add or remove outer atoms, so the element that meets the contact needn't be the one that usually ends this face"], "electron_barrier_eV": 1.47, "hole_barrier_eV": 1.68, "hse06_band_gap_eV": 3.15, "interface_energy_J_per_m2": 1.93, "interface_energy_with_no_reservoir_J_per_m2": 1.93, "values_are": "means over the cells", "cells_without_a_result": 0, "barrier_standard_error_eV": 0.27, "barrier_standard_error_is": "from the 0.27 eV by which such a contact's cells usually scatter", "chemical_potentials_against_the_elements_eV": {"Ga": -0.65, "N": -0.65, "Ta": -1.23, "Pt": -0.61}, "cells": [{"contact_face": "(001)", "contact_strains_percent": [1.3, 0.0], "area_angstrom2": 61.6, "formula": "Ga63N63Pt36Ta18", "electron_barrier_eV": 1.47, "hole_barrier_eV": 1.68, "interface_energy_J_per_m2": 1.93, "rough_electron_barrier_at_the_opposite_face_eV": 0.55, "k_mesh": [4, 4, 1], "largest_force_eV_per_angstrom": 0.104, "relaxation_settled": true, "thickest_mixed_layer_angstrom": 0.0, "contact_atoms": 54, "contact_atoms_over_3.6_angstrom_from_the_semiconductors": 36, "structure_from_the_learned_potential": {"lattice_angstrom": [[6.377, 5.523, 0.0], [-7.971, 2.761, 0.0], [3.856, 1.065, 37.963]], "species": ["Ta", "Ta", "Pt", "Pt", "Pt", "Ta", "Pt", "Pt", "Pt", "Ta", "Ta", "Pt", "Pt", "Pt", "Pt", "Pt", "Pt", "Ta", "N", "Ga", "Ga", "Ga", "Ga", "Ga", "Ga", "N", "N", "N", "N", "N", "N", "Ga", "Ga", "Ga", "Ga", "Ga", "Ga", "Ga", "N", "Ga", "N", "N", "N", "N", "N", "N", "Ga", "Ga", "Ga", "Ga", "Ga", "Ga", "Ga", "N", "N", "N", "N", "N", "N", "N", "Ga", "Ga", "Ga", "Ga", "Ga", "Ga", "Ga", "N", "N", "N", "N", "N", "N", "N", "Ga", "Ga", "Ga", "Ga", "Ga", "Ga", "Ga", "N", "N", "N", "N", "N", "N", "N", "Ga", "Ga", "Ga", "Ga", "Ga", "Ga", "Ga", "N", "N", "N", "N", "N", "N", "N", "Ga", "Ga", "Ga", "Ga", "Ga", "Ga", "Ga", "N", "N", "N", "N", "N", "N", "N", "Ga", "Ga", "Ga", "Ga", "Ga", "Ga", "Ga", "N", "N", "N", "N", "N", "N", "N", "Ga", "Ga", "Ga", "Ga", "Ga", "Ga", "Ga", "N", "N", "N", "N", "N", "N", "N", "Ta", "Pt", "Ta", "Ta", "Pt", "Pt", "Pt", "Pt", "Pt", "Pt", "Pt", "Ta", "Pt", "Ta", "Pt", "Ta", "Pt", "Pt", "Ta", "Ta", "Ta", "Pt", "Pt", "Pt", "Pt", "Pt", "Pt", "Ta", "Ta", "Ta", "Pt", "Pt", "Pt", "Pt", "Pt", "Pt"], "cartesian_positions_angstrom": [[-1.434, 3.483, -15.68], [3.338, 4.454, -15.643], [-0.796, 0.67, -15.629], [1.287, 2.448, -15.631], [-3.975, 4.367, -15.65], [-6.156, 2.539, -15.601], [0.806, 5.259, -15.607], [-1.866, 6.152, -15.62], [-3.526, 1.579, -15.594], [-0.016, 1.891, -13.403], [-3.219, 5.574, -13.389], [4.178, 5.525, -13.281], [-0.64, 4.739, -13.263], [-5.31, 3.77, -13.215], [2.012, 3.731, -13.219], [-1.13, 7.499, -13.216], [-2.616, 2.806, -13.207], [1.551, 6.471, -13.045], [1.584, 6.458, -10.99], [3.307, 5.414, -10.919], [-4.78, 2.937, -10.895], [-0.149, 5.432, -10.9], [1.626, 2.788, -10.828], [-1.638, 2.763, -10.818], [-1.553, 8.262, -10.801], [-1.585, 0.906, -10.118], [-0.012, 3.655, -10.093], [-6.375, 3.706, -10.073], [-3.195, 3.66, -10.026], [-1.567, 6.447, -10.026], [3.182, 3.695, -10.028], [-3.177, 5.519, -10.678], [-1.58, 0.924, -8.16], [0.001, 3.656, -8.149], [-6.39, 3.692, -8.136], [-3.177, 3.673, -8.099], [3.18, 3.672, -8.102], [-1.594, 6.452, -8.099], [-3.188, 5.519, -7.466], [1.593, 6.439, -7.777], [3.206, 5.524, -7.48], [-0.005, 5.501, -7.478], [-4.793, 2.768, -7.473], [-0.003, 0.006, -7.476], [-1.588, 2.75, -7.478], [1.589, 2.758, -7.47], [-4.786, 2.787, -5.475], [-3.187, 5.521, -5.512], [-1.592, 2.753, -5.522], [-0.021, 5.504, -5.477], [0.004, 0.004, -5.52], [1.59, 2.764, -5.517], [3.215, 5.512, -5.479], [-6.381, 3.688, -4.877], [3.188, 3.676, -4.88], [-3.182, 3.68, -4.881], [-1.596, 6.447, -4.882], [-1.586, 0.919, -4.877], [-0.005, 3.672, -4.877], [1.594, 6.44, -4.906], [-6.377, 3.682, -2.917], [3.188, 3.682, -2.917], [-3.188, 3.682, -2.917], [-1.594, 6.443, -2.917], [-1.594, 0.92, -2.917], [0.0, 3.682, -2.917], [1.594, 6.443, -2.917], [-4.783, 2.761, -2.277], [-3.188, 5.522, -2.277], [-1.594, 2.761, -2.277], [0.0, 5.522, -2.277], [0.0, 0.0, -2.277], [1.594, 2.761, -2.277], [3.188, 5.522, -2.277], [-4.783, 2.761, -0.32], [-3.188, 5.522, -0.32], [-1.594, 2.761, -0.32], [0.0, 5.522, -0.32], [0.0, 0.0, -0.32], [1.594, 2.761, -0.32], [3.188, 5.522, -0.32], [-6.377, 3.682, 0.32], [3.188, 3.682, 0.32], [-3.188, 3.682, 0.32], [-1.594, 6.443, 0.32], [-1.594, 0.92, 0.32], [0.0, 3.682, 0.32], [1.594, 6.443, 0.32], [-6.377, 3.682, 2.277], [3.188, 3.682, 2.277], [-3.188, 3.682, 2.277], [-1.594, 6.443, 2.277], [-1.594, 0.92, 2.277], [0.0, 3.682, 2.277], [1.594, 6.443, 2.277], [-4.783, 2.761, 2.917], [-3.188, 5.522, 2.917], [-1.594, 2.761, 2.917], [0.0, 5.522, 2.917], [0.0, 0.0, 2.917], [1.594, 2.761, 2.917], [3.188, 5.522, 2.917], [-4.777, 2.768, 4.86], [-3.191, 5.522, 4.865], [-1.595, 2.778, 4.868], [0.0, 5.526, 4.866], [0.008, -0.006, 4.866], [1.595, 2.76, 4.864], [3.182, 5.525, 4.866], [-6.366, 3.679, 5.516], [3.186, 3.679, 5.509], [-3.198, 3.688, 5.536], [-1.599, 6.433, 5.517], [-1.591, 0.928, 5.468], [0.008, 3.686, 5.514], [1.587, 6.457, 5.512], [-1.587, 0.946, 7.392], [3.185, 3.666, 7.453], [1.571, 6.467, 7.458], [-6.348, 3.673, 7.462], [0.02, 3.692, 7.465], [-1.6, 6.416, 7.47], [-3.21, 3.701, 7.497], [3.188, 5.535, 7.995], [-7.97, 2.765, 8.021], [-1.599, 2.778, 8.051], [0.009, 5.528, 8.132], [1.603, 2.735, 8.122], [-3.208, 5.538, 8.171], [-4.779, 2.757, 8.217], [3.232, 5.583, 9.89], [6.335, 5.5, 9.928], [-1.563, 2.77, 9.983], [1.576, 2.716, 10.085], [-0.005, 5.52, 10.119], [-3.217, 5.616, 10.164], [-4.761, 2.743, 10.215], [-1.587, 0.943, 10.526], [0.003, 3.65, 10.621], [-1.574, 6.5, 10.673], [3.081, 3.805, 10.704], [1.68, 6.343, 10.797], [-3.11, 3.727, 10.77], [-6.446, 3.603, 10.806], [2.323, 4.745, 12.497], [-1.759, 1.019, 12.69], [-7.152, 3.062, 12.705], [-2.611, 3.829, 12.757], [0.031, 3.201, 12.775], [-4.518, 1.85, 12.926], [-3.129, 6.525, 13.023], [-0.48, 5.962, 13.001], [-5.193, 4.802, 13.098], [3.359, 5.651, 14.935], [1.349, 3.816, 15.08], [-0.865, 1.947, 15.104], [-3.558, 2.96, 15.188], [0.745, 6.515, 15.231], [-1.39, 4.623, 15.251], [-4.044, 5.645, 15.285], [-6.311, 3.75, 15.278], [-1.923, 7.471, 15.312], [-2.34, 3.634, 17.579], [-7.152, 2.722, 17.607], [2.425, 4.583, 17.543], [-4.917, 4.501, 17.629], [-1.759, 0.859, 17.473], [-0.14, 5.464, 17.635], [-2.874, 6.322, 17.658], [0.334, 2.647, 17.528], [-4.438, 1.714, 17.62], [-4.107, 5.663, 19.963], [-0.907, 1.973, 19.932], [0.686, 6.593, 19.971], [-3.591, 2.996, 19.994], [-2.008, 7.602, 19.995], [1.194, 3.903, 19.923], [-1.535, 4.774, 19.976], [-6.316, 3.865, 19.987], [3.265, 5.708, 19.936]]}, "structure_relaxed_in_r2scan": {"lattice_angstrom": [[6.377, 5.523, 0.0], [-7.971, 2.761, 0.0], [3.428, 1.327, 38.003]], "species": ["Ta", "Ta", "Pt", "Pt", "Pt", "Ta", "Pt", "Pt", "Pt", "Ta", "Ta", "Pt", "Pt", "Pt", "Pt", "Pt", "Pt", "Ta", "N", "Ga", "Ga", "Ga", "Ga", "Ga", "Ga", "N", "N", "N", "N", "N", "N", "Ga", "Ga", "Ga", "Ga", "Ga", "Ga", "Ga", "N", "Ga", "N", "N", "N", "N", "N", "N", "Ga", "Ga", "Ga", "Ga", "Ga", "Ga", "Ga", "N", "N", "N", "N", "N", "N", "N", "Ga", "Ga", "Ga", "Ga", "Ga", "Ga", "Ga", "N", "N", "N", "N", "N", "N", "N", "Ga", "Ga", "Ga", "Ga", "Ga", "Ga", "Ga", "N", "N", "N", "N", "N", "N", "N", "Ga", "Ga", "Ga", "Ga", "Ga", "Ga", "Ga", "N", "N", "N", "N", "N", "N", "N", "Ga", "Ga", "Ga", "Ga", "Ga", "Ga", "Ga", "N", "N", "N", "N", "N", "N", "N", "Ga", "Ga", "Ga", "Ga", "Ga", "Ga", "Ga", "N", "N", "N", "N", "N", "N", "N", "Ga", "Ga", "Ga", "Ga", "Ga", "Ga", "Ga", "N", "N", "N", "N", "N", "N", "N", "Ta", "Pt", "Ta", "Ta", "Pt", "Pt", "Pt", "Pt", "Pt", "Pt", "Pt", "Ta", "Pt", "Ta", "Pt", "Ta", "Pt", "Pt", "Ta", "Ta", "Ta", "Pt", "Pt", "Pt", "Pt", "Pt", "Pt", "Ta", "Ta", "Ta", "Pt", "Pt", "Pt", "Pt", "Pt", "Pt"], "cartesian_positions_angstrom": [[-1.276, 3.506, -15.709], [3.497, 4.474, -15.648], [-0.683, 0.77, -15.581], [1.432, 2.499, -15.599], [-3.835, 4.449, -15.579], [-5.981, 2.551, -15.589], [0.943, 5.341, -15.671], [-1.767, 6.234, -15.634], [-3.406, 1.64, -15.649], [0.067, 1.962, -13.377], [-3.113, 5.708, -13.327], [4.235, 5.591, -13.289], [-0.539, 4.851, -13.371], [-5.229, 3.819, -13.249], [2.084, 3.778, -13.203], [-1.046, 7.604, -13.232], [-2.496, 2.889, -13.246], [1.626, 6.528, -13.011], [1.61, 6.477, -10.987], [3.345, 5.396, -10.939], [-4.783, 2.976, -10.909], [-0.172, 5.451, -10.957], [1.635, 2.818, -10.832], [-1.648, 2.753, -10.817], [-1.557, 8.255, -10.821], [-1.579, 0.908, -10.101], [-0.02, 3.675, -10.114], [-6.381, 3.721, -10.076], [-3.199, 3.645, -10.01], [-1.562, 6.446, -10.024], [3.179, 3.703, -10.008], [-3.185, 5.499, -10.696], [-1.58, 0.925, -8.165], [0.0, 3.662, -8.172], [-6.396, 3.695, -8.149], [-3.176, 3.672, -8.102], [3.18, 3.676, -8.104], [-1.596, 6.452, -8.117], [-3.188, 5.52, -7.456], [1.594, 6.442, -7.813], [3.204, 5.531, -7.464], [-0.002, 5.504, -7.474], [-4.798, 2.769, -7.465], [-0.002, 0.004, -7.465], [-1.584, 2.753, -7.47], [1.586, 2.762, -7.464], [-4.789, 2.783, -5.483], [-3.186, 5.521, -5.515], [-1.589, 2.755, -5.526], [-0.018, 5.504, -5.489], [0.003, 0.005, -5.523], [1.587, 2.764, -5.522], [3.211, 5.515, -5.483], [-6.381, 3.689, -4.87], [3.187, 3.677, -4.875], [-3.184, 3.679, -4.875], [-1.594, 6.446, -4.875], [-1.588, 0.921, -4.87], [-0.004, 3.676, -4.869], [1.592, 6.442, -4.89], [-6.377, 3.682, -2.917], [3.188, 3.682, -2.917], [-3.188, 3.682, -2.917], [-1.594, 6.443, -2.917], [-1.594, 0.92, -2.917], [0.0, 3.682, -2.917], [1.594, 6.443, -2.917], [-4.783, 2.761, -2.277], [-3.188, 5.522, -2.277], [-1.594, 2.761, -2.277], [0.0, 5.522, -2.277], [0.0, 0.0, -2.277], [1.594, 2.761, -2.277], [3.188, 5.522, -2.277], [-4.783, 2.761, -0.32], [-3.188, 5.522, -0.32], [-1.594, 2.761, -0.32], [0.0, 5.522, -0.32], [0.0, 0.0, -0.32], [1.594, 2.761, -0.32], [3.188, 5.522, -0.32], [-6.377, 3.682, 0.32], [3.188, 3.682, 0.32], [-3.188, 3.682, 0.32], [-1.594, 6.443, 0.32], [-1.594, 0.92, 0.32], [0.0, 3.682, 0.32], [1.594, 6.443, 0.32], [-6.377, 3.682, 2.277], [3.188, 3.682, 2.277], [-3.188, 3.682, 2.277], [-1.594, 6.443, 2.277], [-1.594, 0.92, 2.277], [0.0, 3.682, 2.277], [1.594, 6.443, 2.277], [-4.783, 2.761, 2.917], [-3.188, 5.522, 2.917], [-1.594, 2.761, 2.917], [0.0, 5.522, 2.917], [0.0, 0.0, 2.917], [1.594, 2.761, 2.917], [3.188, 5.522, 2.917], [-4.777, 2.764, 4.868], [-3.192, 5.521, 4.873], [-1.595, 2.774, 4.876], [-0.002, 5.523, 4.876], [0.006, -0.01, 4.876], [1.593, 2.758, 4.872], [3.183, 5.523, 4.877], [-6.368, 3.677, 5.504], [3.185, 3.676, 5.501], [-3.196, 3.687, 5.527], [-1.6, 6.431, 5.518], [-1.588, 0.926, 5.468], [0.007, 3.683, 5.514], [1.587, 6.453, 5.506], [-1.588, 0.94, 7.406], [3.187, 3.664, 7.459], [1.576, 6.463, 7.465], [-6.352, 3.67, 7.461], [0.018, 3.687, 7.477], [-1.603, 6.415, 7.485], [-3.208, 3.695, 7.5], [3.191, 5.53, 7.986], [-7.967, 2.764, 8.022], [-1.599, 2.774, 8.055], [0.01, 5.524, 8.112], [1.606, 2.73, 8.113], [-3.212, 5.527, 8.167], [-4.783, 2.762, 8.197], [3.22, 5.57, 9.899], [6.331, 5.502, 9.942], [-1.562, 2.761, 10.003], [1.577, 2.721, 10.088], [0.006, 5.518, 10.115], [-3.217, 5.615, 10.18], [-4.772, 2.719, 10.207], [-1.596, 0.934, 10.527], [0.003, 3.648, 10.621], [-1.568, 6.493, 10.646], [3.081, 3.807, 10.698], [1.676, 6.353, 10.738], [-3.127, 3.715, 10.791], [-6.449, 3.603, 10.824], [2.346, 4.699, 12.569], [-1.716, 0.958, 12.707], [-7.129, 2.994, 12.724], [-2.634, 3.813, 12.774], [-0.007, 3.172, 12.808], [-4.496, 1.809, 12.956], [-3.104, 6.463, 13.076], [-0.446, 5.92, 13.022], [-5.219, 4.787, 13.107], [3.335, 5.645, 14.95], [1.363, 3.785, 15.112], [-0.887, 1.928, 15.094], [-3.523, 2.94, 15.201], [0.719, 6.533, 15.235], [-1.374, 4.591, 15.297], [-4.06, 5.632, 15.317], [-6.301, 3.692, 15.263], [-1.944, 7.442, 15.385], [-2.539, 3.827, 17.62], [-7.338, 2.938, 17.626], [2.24, 4.774, 17.53], [-5.235, 4.817, 17.659], [-2.032, 1.136, 17.478], [-0.442, 5.766, 17.656], [-3.182, 6.629, 17.707], [0.047, 2.936, 17.508], [-4.71, 1.999, 17.622], [-4.053, 5.578, 20.01], [-0.876, 1.926, 19.926], [0.723, 6.516, 19.972], [-3.443, 2.828, 20.049], [-1.844, 7.414, 20.04], [1.336, 3.735, 19.924], [-1.387, 4.604, 20.046], [-6.165, 3.669, 20.069], [3.406, 5.523, 19.964]]}}], "run_times": ["structure search with the learned potential PET-MAD (180 atoms): 912 s on 16 vCPUs (AMD EPYC).", "r²SCAN relaxation in our DFT code (180 atoms): 524 s on 16 vCPUs (AMD EPYC).", "r²SCAN single point in our DFT code (180 atoms): 1,214 s on 16 vCPUs (AMD EPYC)."]}